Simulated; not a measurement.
{"formula": "BaMg3Ni", "space_group": "Pm-3m", "property": "magnetic ground state among collinear orders", "method": {"name": "r²SCAN", "program": "dft", "known_error": "On metals of V to Ni other than oxides and halides in our tests, it told rightly whether a magnet has a net moment or is an antiferromagnet in 82 of 96, made strong magnets' net moments 14% too large on average, and gave moments to 13 of 22 that have no magnetic order. Its competing phases and elements may have used any of our builds. Put on one zero, their energies agreed within 0.13 meV per atom in nine of ten, but about one magnetic run in fifty ended in another state."}, "notes": ["The moments are spins alone, and a site's is that within a sphere whose radius is about 0.4 of its atom's shortest bond.", "The polarisation is averaged over about 0.1 eV.", "Moments that are too large can reverse the polarisation's sign, as they do in iron.", "In our tests r²SCAN made most magnetic metals' net moments too large, a few by over half. A weak moment can be several times too large, and even a large one may not be real."], "caution": "Some of these results are doubtful; see the notes after them.", "structure": {"cell": {"a": 5.059}, "sites": [["Ba", "1a", 0, 0, 0], ["Mg", "3c", 0, 0.5, 0.5], ["Ni", "1b", 0.5, 0.5, 0.5]], "relaxed_in": "r²SCAN", "starting_structure": "a calculated one from the Alexandria database"}, "values": {"magnetic_order": "ferromagnetic", "kind_of_order_is_decided_in_this_method": true, "net_moment_μB_per_formula_unit": 0.36, "magnetisation_T": 0.033, "site_moments_μB": {"Ba": 0.11, "Ni": 0.15}, "spin_polarisation_at_fermi_level_percent": 53, "list_of_orders": [{"order": "parallel spins", "energy_meV_per_magnetic_atom": 0}, {"order": "no moments", "energy_meV_per_magnetic_atom": 46}]}, "ground_state": {"method": "r²SCAN", "program": "dft", "energy_above_hull_meV_per_atom": 64}, "notes_on_the_results": {"notes": ["By their coarse meshes of k-points, the list's energies can be several meV off.", "This is the lowest state found from six collinear starts. The list's distances and energies, per Ni, are from rougher runs with fewer k-points, on the structure relaxed from parallel spins. With the full k-points, and relaxed only where that promised a gain, the best other state lies 33 meV per Ni higher."]}}